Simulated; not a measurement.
{"material": "amorphous SiO₂/largely crystalline HfO₂ with an oxide layer of 75% Y and 25% P", "family": "dipole layers between amorphous silica and largely crystalline hafnia", "design": {"dopant": "P", "codopant": "Y", "share": 75}, "added_cations_1e14_per_cm2": {"P": 1.81, "Y": 5.44}, "method": "Learned potentials made this structure. NEP89 quenched the two films, and PET-MAD relaxed them, and then, with every mass set to 25 u, melted the middle of the stack at 5000 K, held it at 3200 K for 4.5 ps, cooled it to 1400 K in 9 ps and then to 100 K, and relaxed it. r²SCAN at 500 eV (PAW, Γ point, dipole correction) then relaxed it for up to 12 steps, towards 0.12 eV/Å. Atoms tagged 0 stayed where the potentials put them, and those tagged 2 moved as one body. The undoped stacks' and crystalline oxides' values were calculated beforehand in the DFT code, with the same PAW files. A threshold shift is the vacuum step of a blank, which is the same stack with a layer of HfO₂, less this stack's. In trials with P alone, no chain of bonds joined the silica to the hafnia in 3 of 16 cells. The shift of such a cell is that of two separate faces with the oxide between them, and not of a bonded gate stack.", "check_against_measurements": "This method missed its check: for six elements, differences between mean shifts were 0.32 V off, where 0.25 was allowed and predicting no change gives 0.44. That supports a large change's direction, and not its size. The other quantities are unchecked. No measured shift was compared for P. Measured with Y alone, in other stacks: −0.14 V for 0.1 nm of its oxide, and −0.22 V for 0.7 nm (Zheng et al., IEEE Transactions on Electron Devices, 2022).", "limits": "There is no silicon channel, gate metal or fixed charge, and the layer was put at the interface by hand. The potentials have no explicit long-range electrostatics. PET-MAD's energies favour large dipoles more than r²SCAN's do, so it probably exaggerates differences between layers. The slab's free faces can set its gap. The melt's height is fixed by an assumed volume for each oxide, which the added thickness mostly repeats.", "note": "This is one small glass. Its step scatters from glass to glass by 0.6 to 1.2 V, depending on the layer, so only the mean of many is a prediction. A state's shares are as the DFT code divides it among the atoms, and another division would give other shares.", "zero_of_the_shifts": "The blank only adds HfO₂ to HfO₂, which should shift nothing, yet its vacuum step lies 0.26 ± 0.05 V from that of the stack with no layer, for an unknown cause. So the zero of these shifts is unsure by about that much, and those from the blank were mostly more negative than the measured ones.", "threshold_shift_of_all_cells_V": {"mean": -0.339, "standard_error": 0.076, "cells": 128, "mean_from_the_stack_with_no_layer": -0.074}, "r2SCAN": {"vacuum_step_hafnia_less_silica_eV": -0.843, "slab_gap_eV": 4.469, "highest_filled_state_shares": {"Si": 0.01, "O": 0.95, "Hf": 0.04, "P": 0.0, "Y": 0.0}, "lowest_empty_state_shares": {"Si": 0.0, "O": 0.39, "Hf": 0.61, "P": 0.0, "Y": 0.0}, "threshold_shift_V": -1.023, "largest_force_left_eV_per_angstrom": 0.12, "dopants": {"P": {"effective_coordination_number": 3.93, "oxygen_bond_angstrom": 1.535, "share_of_its_oxygens_on_Si": 0.12, "share_of_its_oxygens_on_Hf": 0.5}, "Y": {"effective_coordination_number": 5.39, "oxygen_bond_angstrom": 2.26, "share_of_its_oxygens_on_Si": 0.54, "share_of_its_oxygens_on_Hf": 0.5}}, "Si_O_Si_bridges": 39, "oxygens_on_one_Si": 19, "O_O_bonds": 0}, "structure_from_the_learned_potentials": {"cell_angstrom": [10.5, 10.5, 29.0], "elements": "Si O O O O Si O Si O O O O O O O O Si O O O O Si Si O Si Si Si Si O O O O O O O O O Si O O O Si Si O O O Si O Si Si Si Si O O Si O O O O O O O Si Si O O Si Si O Si O O O O O O O Hf O O O O O O Hf Hf Hf Hf Hf Hf Hf O O Hf Hf Hf Hf Hf Hf Hf Hf Hf Hf O O O O O Hf O O O Hf O O Hf O O O O O O O O O O O O O Hf O O Hf O O O O O Hf O O O O O P O O O O Y O O Y Y O Y O O Y Y O O O O O P", "tags": "0000011001100101111111111000100010000001101111100111010010010100111111102211121211121211122221211111122122122111212211122212221222112222111221121111111111111111111111", "positions_angstrom": [[9.438, 1.567, 7.27], [3.667, 6.087, 7.429], [10.252, 8.343, 5.649], [7.912, 2.169, 7.422], [0.241, 3.894, 8.551], [9.341, 9.699, 15.073], [1.36, 3.826, 15.796], [0.986, 3.529, 7.177], [6.335, 0.138, 7.184], [2.769, 5.682, 14.512], [9.15, 6.39, 12.09], [3.45, 8.221, 8.952], [4.907, 9.695, 5.292], [2.038, 2.108, 10.191], [9.073, 8.654, 8.148], [6.808, 4.636, 16.116], [7.349, 9.572, 10.773], [6.809, 5.285, 11.351], [1.005, 7.034, 13.083], [6.907, 7.024, 16.992], [7.176, 2.578, 14.74], [5.267, 5.674, 10.818], [8.634, 2.929, 14.15], [4.49, 4.299, 10.628], [10.192, 4.974, 9.627], [6.342, 1.71, 7.539], [2.511, 9.424, 8.362], [1.383, 8.343, 5.852], [1.473, 7.437, 16.027], [2.467, 2.821, 7.3], [5.47, 8.047, 7.232], [5.261, 2.635, 6.723], [8.538, 4.209, 13.199], [9.355, 0.16, 6.489], [1.267, 4.969, 6.503], [10.402, 2.577, 6.414], [9.43, 6.233, 8.889], [3.481, 10.419, 5.704], [10.253, 1.352, 8.663], [1.707, 10.172, 9.507], [5.398, 6.462, 9.364], [2.72, 5.62, 6.182], [6.678, 2.985, 16.36], [9.024, 4.19, 10.564], [5.88, 2.046, 9.056], [4.592, 6.662, 11.865], [2.005, 7.079, 14.472], [7.583, 8.795, 5.904], [6.082, 9.27, 6.369], [8.297, 5.059, 11.849], [5.973, 5.691, 17.026], [9.211, 7.765, 9.48], [2.229, 6.995, 5.419], [10.236, 9.823, 13.68], [9.071, 9.065, 6.56], [2.196, 9.582, 5.134], [10.429, 8.003, 10.598], [1.453, 8.596, 7.458], [3.56, 4.339, 5.516], [7.772, 0.155, 9.691], [3.37, 10.364, 7.344], [8.227, 10.093, 12.129], [4.518, 7.212, 8.241], [3.714, 2.834, 6.203], [9.17, 1.725, 13.202], [0.728, 5.562, 10.744], [9.646, 0.304, 12.528], [0.187, 6.797, 11.72], [0.078, 3.485, 17.85], [0.907, 1.049, 9.884], [7.837, 8.088, 10.299], [3.457, 1.497, 5.273], [0.234, 9.785, 21.84], [3.738, 2.011, 22.048], [3.364, 6.324, 19.236], [0.378, 8.691, 18.082], [9.029, 8.724, 20.172], [7.237, 0.539, 23.429], [3.04, 3.717, 17.889], [7.233, 9.785, 21.842], [7.724, 3.058, 17.769], [0.596, 6.149, 18.681], [5.48, 3.369, 20.254], [5.485, 6.946, 23.86], [7.308, 4.017, 19.55], [3.736, 0.537, 23.427], [10.434, 4.642, 19.751], [8.568, 0.971, 17.662], [3.724, 9.76, 19.697], [1.985, 8.376, 22.324], [8.986, 3.129, 22.344], [8.984, 4.503, 23.813], [1.987, 1.689, 23.864], [2.086, 7.4, 18.172], [5.486, 8.376, 22.324], [0.371, 9.814, 19.719], [1.721, 2.096, 18.505], [4.753, 0.851, 17.035], [6.794, 8.716, 15.826], [3.872, 4.497, 19.554], [7.254, 9.566, 19.688], [7.235, 5.796, 23.439], [3.735, 5.796, 23.438], [5.464, 8.713, 20.161], [8.985, 6.945, 23.859], [5.484, 9.75, 23.791], [5.863, 9.652, 11.396], [1.983, 4.503, 23.813], [5.486, 3.128, 22.345], [2.095, 0.605, 19.826], [8.638, 5.555, 19.234], [2.655, 1.161, 17.023], [0.235, 5.795, 23.437], [5.907, 8.768, 14.076], [3.733, 4.536, 21.859], [0.236, 0.539, 23.427], [5.362, 9.509, 16.807], [3.918, 0.956, 12.559], [10.432, 1.003, 18.63], [0.234, 4.537, 21.858], [5.485, 4.504, 23.813], [7.236, 4.538, 21.858], [1.956, 8.503, 20.163], [0.236, 2.014, 22.049], [8.988, 9.748, 23.792], [1.984, 6.945, 23.858], [6.734, 1.279, 16.718], [3.736, 7.259, 22.042], [0.234, 7.259, 22.041], [8.986, 8.375, 22.324], [1.876, 3.515, 20.113], [9.06, 3.236, 20.264], [1.987, 3.128, 22.344], [8.986, 1.688, 23.866], [7.235, 7.259, 22.041], [7.237, 2.014, 22.05], [4.798, 0.735, 19.014], [9.856, 5.374, 16.305], [3.385, 4.223, 15.784], [5.488, 1.688, 23.866], [1.986, 9.75, 23.792], [7.807, 0.893, 19.474], [10.129, 0.092, 16.167], [3.731, 9.784, 21.839], [3.405, 1.4, 13.966], [8.982, 8.197, 15.552], [7.86, 10.328, 14.895], [2.793, 8.487, 14.204], [7.962, 9.483, 17.741], [7.716, 2.177, 10.224], [9.565, 3.03, 15.519], [2.041, 0.853, 14.288], [4.373, 8.533, 12.639], [6.354, 0.577, 13.36], [3.522, 2.923, 14.142], [1.826, 9.834, 15.939], [3.063, 9.14, 17.853], [5.82, 5.143, 18.571], [9.281, 7.135, 17.577], [4.265, 2.269, 10.679], [4.489, 0.705, 14.867], [6.378, 2.054, 11.776], [4.467, 5.809, 16.473], [10.476, 0.691, 11.21], [5.019, 2.928, 16.446], [10.479, 4.027, 16.363]]}, "structure_after_r2SCAN": {"cell_angstrom": [10.5, 10.5, 29.0], "elements": "Si O O O O Si O Si O O O O O O O O Si O O O O Si Si O Si Si Si Si O O O O O O O O O Si O O O Si Si O O O Si O Si Si Si Si O O Si O O O O O O O Si Si O O Si Si O Si O O O O O O O Hf O O O O O O Hf Hf Hf Hf Hf Hf Hf O O Hf Hf Hf Hf Hf Hf Hf Hf Hf Hf O O O O O Hf O O O Hf O O Hf O O O O O O O O O O O O O Hf O O Hf O O O O O Hf O O O O O P O O O O Y O O Y Y O Y O O Y Y O O O O O P", "tags": "0000011001100101111111111000100010000001101111100111010010010100111111102211121211121211122221211111122122122111212211122212221222112222111221121111111111111111111111", "positions_angstrom": [[9.438, 1.567, 7.27], [3.667, 6.087, 7.429], [10.252, 8.343, 5.649], [7.912, 2.169, 7.422], [0.241, 3.894, 8.551], [9.1, 9.527, 14.864], [1.083, 3.959, 15.498], [0.986, 3.529, 7.177], [6.335, 0.138, 7.184], [2.719, 5.538, 14.117], [9.015, 6.367, 11.993], [3.45, 8.221, 8.952], [4.907, 9.695, 5.292], [1.938, 2.138, 10.194], [9.073, 8.654, 8.148], [6.487, 4.536, 15.794], [7.223, 9.55, 10.594], [6.675, 5.225, 11.305], [0.856, 6.992, 12.999], [6.589, 6.902, 16.733], [6.996, 2.467, 14.483], [5.167, 5.644, 10.739], [8.466, 2.827, 13.944], [4.364, 4.303, 10.472], [10.138, 4.945, 9.602], [6.342, 1.71, 7.539], [2.511, 9.424, 8.362], [1.383, 8.343, 5.852], [1.381, 7.188, 15.78], [2.467, 2.821, 7.3], [5.47, 8.047, 7.232], [5.261, 2.635, 6.723], [8.429, 4.144, 13.056], [9.355, 0.16, 6.489], [1.267, 4.969, 6.503], [10.402, 2.577, 6.414], [9.43, 6.233, 8.889], [3.481, 10.419, 5.704], [10.253, 1.352, 8.663], [1.739, 10.183, 9.516], [5.419, 6.448, 9.318], [2.72, 5.62, 6.182], [6.409, 2.887, 16.055], [8.915, 4.174, 10.465], [5.857, 2.044, 9.04], [4.455, 6.642, 11.744], [1.963, 6.931, 14.25], [7.583, 8.795, 5.904], [6.082, 9.27, 6.369], [8.176, 5.033, 11.745], [5.669, 5.564, 16.748], [9.159, 7.749, 9.455], [2.229, 6.995, 5.419], [10.021, 9.641, 13.492], [9.071, 9.065, 6.56], [2.196, 9.582, 5.134], [10.355, 8.001, 10.578], [1.453, 8.596, 7.458], [3.56, 4.339, 5.516], [7.718, 0.136, 9.545], [3.37, 10.364, 7.344], [8.05, 10.09, 11.964], [4.518, 7.212, 8.241], [3.714, 2.834, 6.203], [9.044, 1.65, 13.0], [0.646, 5.516, 10.739], [9.508, 0.202, 12.385], [0.062, 6.761, 11.655], [-0.148, 3.385, 17.561], [0.87, 1.031, 9.873], [7.747, 8.055, 10.205], [3.457, 1.497, 5.273], [-0.072, 9.592, 21.485], [3.432, 1.818, 21.693], [3.08, 6.13, 18.942], [0.14, 8.567, 17.71], [8.719, 8.548, 19.783], [6.931, 0.346, 23.074], [2.77, 3.513, 17.563], [6.926, 9.591, 21.486], [7.471, 2.962, 17.428], [0.282, 6.052, 18.423], [5.181, 3.168, 19.908], [5.178, 6.752, 23.504], [7.012, 3.851, 19.248], [3.43, 0.344, 23.072], [10.131, 4.498, 19.431], [8.286, 0.838, 17.325], [3.436, 9.584, 19.36], [1.679, 8.183, 21.969], [8.679, 2.936, 21.989], [8.677, 4.31, 23.458], [1.68, 1.496, 23.509], [1.827, 7.204, 17.863], [5.179, 8.182, 21.969], [0.08, 9.651, 19.366], [1.424, 1.926, 18.193], [4.471, 0.739, 16.732], [6.523, 8.568, 15.536], [3.573, 4.306, 19.233], [6.934, 9.436, 19.34], [6.928, 5.602, 23.084], [3.428, 5.603, 23.083], [5.167, 8.531, 19.813], [8.678, 6.751, 23.504], [5.177, 9.557, 23.436], [5.711, 9.642, 11.126], [1.677, 4.31, 23.458], [5.18, 2.934, 21.99], [1.799, 0.42, 19.48], [8.337, 5.409, 18.984], [2.357, 0.998, 16.697], [-0.072, 5.602, 23.082], [5.693, 8.746, 13.764], [3.427, 4.342, 21.504], [-0.07, 0.346, 23.072], [5.106, 9.408, 16.485], [3.7, 0.754, 12.281], [10.12, 0.873, 18.34], [-0.072, 4.344, 21.503], [5.178, 4.31, 23.458], [6.929, 4.344, 21.503], [1.66, 8.331, 19.825], [-0.071, 1.821, 21.694], [8.682, 9.555, 23.437], [1.678, 6.752, 23.502], [6.434, 1.18, 16.427], [3.429, 7.066, 21.687], [-0.072, 7.065, 21.686], [8.679, 8.181, 21.969], [1.593, 3.327, 19.787], [8.771, 3.062, 19.915], [1.681, 2.934, 21.989], [8.68, 1.494, 23.511], [6.928, 7.065, 21.686], [6.931, 1.82, 21.695], [4.521, 0.566, 18.706], [9.471, 5.28, 16.1], [3.136, 4.086, 15.458], [5.182, 1.495, 23.511], [1.68, 9.557, 23.438], [7.495, 0.757, 19.12], [9.89, -0.045, 15.917], [3.424, 9.591, 21.484], [3.122, 1.224, 13.655], [8.723, 8.031, 15.313], [7.643, 10.214, 14.71], [2.711, 8.365, 14.025], [7.683, 9.343, 17.416], [7.658, 2.114, 10.254], [9.385, 2.902, 15.302], [1.765, 0.648, 13.945], [4.136, 8.564, 12.327], [6.137, 0.487, 13.208], [3.196, 2.75, 13.788], [1.577, 9.655, 15.665], [2.812, 8.949, 17.538], [5.542, 4.982, 18.276], [8.947, 7.053, 17.412], [4.163, 2.278, 10.576], [4.198, 0.581, 14.593], [6.208, 2.032, 11.705], [4.149, 5.677, 16.235], [10.405, 0.58, 11.124], [4.743, 2.808, 16.079], [10.208, 3.992, 16.113]]}, "run_times": ["melt and quench of 2 cells with the learned potential PET-MAD, 64 runs (166 atoms): 2,109 to 5,119 s each on 4 vCPUs (AMD EPYC, Intel Xeon).", "r²SCAN relaxation, 128 runs (166 atoms): 110 to 1,414 s each on 16 vCPUs (AMD EPYC, Intel Xeon).", "HSE06 single point, 4 runs (166 atoms): 738 to 1,141 s each on 16 vCPUs (Intel Xeon)."]}